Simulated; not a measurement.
{"formula": "Sc6SiTe2", "space_group": "Pnma", "property": "magnetic moments under pressure", "method": {"name": "r²SCAN, from cells of slightly less and more volume with the shape and atoms relaxed, at 0 K", "program": "dft", "known_error": "In our tests of r²SCAN on three strongly magnetic metals, the net moment's fall with pressure was within 12% of the measured one in two of them, but three times too small in YFe₂, and in 29 crystals whose d ln m/d ln V was 1 or more, another meta-GGA found no magnetic order in half, and typically differed by a factor of two in the rest."}, "notes": ["The values leave out spin–orbit coupling."], "caution": "The crystal's structure or ground state is in some doubt; see the notes after the results.", "values": {"log_moment_slope_with_log_volume": 3.28, "hydrostatic_bulk_modulus_GPa": 74.5}, "structure": {"cell": {"a": 19.479, "b": 3.982, "c": 10.604}, "sites": [["Sc", "4c", 0.0043, 0.25, 0.1087], ["Sc", "4c", 0.1065, 0.25, 0.8282], ["Sc", "4c", 0.1535, 0.25, 0.5399], ["Sc", "4c", 0.2749, 0.25, 0.2491], ["Sc", "4c", 0.3621, 0.25, 0.5696], ["Sc", "4c", 0.4774, 0.25, 0.881], ["Si", "4c", 0.4232, 0.25, 0.1471], ["Te", "4c", 0.1238, 0.25, 0.2751], ["Te", "4c", 0.2377, 0.25, 0.966]], "relaxed_in": "r²SCAN", "starting_structure": "a guess, made by putting other elements into another crystal's structure, and relaxing or resizing it with learned potentials"}, "ground_state": {"method": "r²SCAN", "program": "dft", "energy_above_hull_meV_per_atom": 0, "magnetic_order": "antiferromagnetic", "kind_of_order_is_decided_in_this_method": false}, "notes_on_the_results": {"notes": ["With 2% less and more volume (steps of 0.02 in ln V), and the shape and atoms relaxed, in the same magnetic order, the pressure changes by +1.55 and −1.43 GPa, which is a bulk modulus of 74.5 GPa. Each 1% of volume changes a by 0.34%, b by 0.36% and c by 0.31%.", "The integral of the spin density's size, which is 0.11 μB per atom, changes by −6.54% when squeezed and by +6.59% when stretched, so d ln m/d ln V is 3.28.", "The remaining notes are on the crystal's structure and ground state.", "The magnetic order is undecided, since the lowest states are too close to rank with confidence. Only some starts reach its moments, and DFT often gives such a metal moments that the real one lacks, so this one's may not be real."]}, "run_times": {"this_property": ["r²SCAN relaxation in a fixed cell, 7 runs (72 atoms, 60 k-points, spin-polarised): from 15 min (1 step) to 35 min (5 steps) on 16 vCPUs (Intel Xeon), summing to 2.6 h."]}}